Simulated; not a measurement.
{"fragment": "OC(O)CFO", "formula": "C2O3F", "face": "Ir(100)", "about": "Part of a network of reactions for the thermal atomic layer deposition of Ir on itself. The slab was cut from the crystal at rev-vdW-DF2's lattice (a = 3.859 Å), and is 7.7 Å thick, with its lowest 60% of atoms held. In rev-vdW-DF2 its surface energy is 22% above that of the lowest face that was tried, (111). In rev-vdW-DF2's tests of this slab with Cl, CO and an adatom, a finer k-mesh than the energies' moved an energy of adsorption by up to 0.009 eV (0.5%), a wider cell (where the site was the same) by 0.02 eV (0.9%), and more held layers by 0.06 eV (3.3%), where the percentages are of those energies' mean size. This face is as it was cut. A real clean Ir(100) takes on a denser, nearly hexagonal top layer, which many adsorbates undo, and which wasn't calculated.", "method": "Plane-wave PAW DFT. rev-vdW-DF2 made the structures and vibrations, from starts that learned potentials proposed, and r²SCAN+rVV10, optB88-vdW and RPBE are single points on those structures. optB88-vdW is close kin to rev-vdW-DF2, so their agreement shows little, and RPBE has no dispersion, so it binds large fragments too weakly. A star marks what is adsorbed. Each fragment is alone in its cell on a clean face, where a film that grows is crowded and rough. Energies are electronic, with no zero-point energy unless they say so. The slab is Ir80, with its lowest 48 atoms held, in a cell of 1.19 nm² by 25 Å, with a dipole correction. Its k-mesh is 2×2 shifted for structures and 3×3 shifted for energies, which are extrapolated from a Gaussian smearing of 0.2 eV. Each energy had a search for lower electronic states. rev-vdW-DF2's also tested for a magnet, and the other methods have spin only where it found one. Free molecules and solids were relaxed in rev-vdW-DF2 too, in cells and meshes of their own, and each method has one cutoff for them and the slab. Atoms count as bonded within 1.22 times the sum of their covalent radii plus 0.1 Å, and hollows of different stacking aren't told apart. Wavenumbers are with the slab held still, so by the reduced mass the stretch of a bond to one of its atoms is too low, by up to about half where that atom is much the lighter.", "search": "The learned potential PET-MAD relaxed 112 starts, which were made by docking it at random sites. It then tried 96 changes to the lowest. Another learned potential relaxed 144 more starts. DFT relaxed 4 of the proposed structures.", "known_errors": ["Against 9 binding energies of H, O and small molecules on Ru, Rh and Ir, derived from measurements, the mean absolute error was 0.33 eV (29% of the mean size) in rev-vdW-DF2, 0.49 (43%) in r²SCAN+rVV10, 0.33 (29%) in optB88-vdW and 0.29 (25%) in RPBE. In rev-vdW-DF2, all of them were too strong. RPBE's error is mostly that of NH₃ and two alkanes, which it binds too weakly or not at all. In rev-vdW-DF2, 7 differences between them of over 0.2 eV (0.61 on average) were 25% off, and 100% had the right sign. So rev-vdW-DF2 missed our pass mark (0.2 eV and 25%, with differences under 50% off and 85% right in sign). Trends between faces are barely tested. No measured case had a halogen, a precursor or a large ligand, or was on Mo or a compound.", "A random 75 early fragments were searched again, about three times as hard and from another seed. In rev-vdW-DF2 that found a state over 0.1 eV lower (3% of a mean formation energy) in 6 of them, by at most 0.8 eV. The larger ones among them had had about 50 to 65 starts on PET-MAD, where later ones have 112."], "first_starts_that_became_something_else_on_PET-MAD": {"OC(O)CO* + F*": 5, "CO2* + CO* + F*": 2}, "formation_energy_eV": {"reaction": "3 H2O(g) + 2 CH4(g) + HF(g) → OC(O)CFO* + 7.5 H2(g)", "rev-vdW-DF2": 3.75, "r²SCAN+rVV10": 4.1, "optB88-vdW": 3.52, "RPBE": 4.92, "range": "1.40 eV, 34% of their mean size (0.58 eV without RPBE)", "signs": "agree"}, "in_rev-vdW-DF2": {"bonded": "O to 1 Ir (×2)", "bonds_to_the_slab_Å": {"O1–Ir(s)": [2.08], "O3–Ir(s)": [2.07]}, "own_bonds_Å": {"O1–C2": 1.27, "C2–O3": 1.27, "C2–C4": 1.53, "C4–O5": 1.19, "C4–F6": 1.35}, "bader_charge_e": -0.55, "bader_charges_e": {"O1": -1.05, "C2": 1.58, "O3": -1.05, "C4": 1.64, "O5": -1.06, "F6": -0.6}, "work_function_eV": {"clean": 5.81, "with_it": 6.08}, "d_band_centre_of_the_bonded_atoms_when_clean_eV": -2.02, "largest_move_of_a_slab_atom_Å": 0.1, "wavenumbers_cm-1": "25 27 69 118 123 151 199 370 485 506 595 684 763 846 1100 1302 1512 1829", "poses_and_their_eV_above_it_on_the_structures_mesh": [["O to 1 Ir (×2)", 0.0], ["O to 1 Ir (×3); C to 1 Ir (×2)", 0.23], ["O to 1 Ir; C to 1 Ir; O to 2 Ir", 0.31], ["O to 2 Ir (×2); C to 1 Ir", 0.44]], "structure_Å": "O1 0.00 0.00 2.14; C2 0.00 -1.14 2.69; O3 0.00 -2.28 2.14; C4 0.00 -1.17 4.22; O5 0.01 -2.15 4.89; F6 -0.02 0.08 4.73; Ir(s) 0.00 0.28 0.08; Ir(s) 0.00 -2.55 0.08"}, "run_times": ["a search for a fragment's poses with the learned potential PET-MAD (86 atoms): 783 s on 16 vCPUs (AMD EPYC).", "relaxations with a learned potential, and not DFT (86 atoms): 26 s on one shared H100.", "rev-vdW-DF2 relaxation of a slab, 5 runs (80 to 86 atoms): 58 to 329 s each on 16 vCPUs (AMD EPYC, Intel Xeon).", "rev-vdW-DF2 single point on a slab, with a search for lower electronic states, 3 runs (80 to 86 atoms): 29 to 641 s each on 16 vCPUs (AMD EPYC, Intel Xeon).", "r²SCAN+rVV10 single point on a slab, with a search for lower electronic states, 2 runs (80 to 86 atoms): 193 to 333 s each on 16 vCPUs (AMD EPYC, Intel Xeon).", "optB88-vdW single point on a slab, with a search for lower electronic states, 2 runs (80 to 86 atoms): 49 to 68 s each on 16 vCPUs (AMD EPYC).", "RPBE single point on a slab, with a search for lower electronic states, 2 runs (80 to 86 atoms): 56 to 70 s each on 16 vCPUs (AMD EPYC).", "rev-vdW-DF2 force constants of an adsorbate by finite differences in the DFT code (86 atoms): 1,524 s on 16 vCPUs (Intel Xeon)."]}